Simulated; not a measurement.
{"formula": "Ag5OF4", "space_group": "I4/m", "property": "plasma frequency and Fermi velocity", "method": {"name": "r²SCAN", "program": "The DFT code and BoltzTraP2 26.3.1", "known_error": "In our tests on 28 metals, its plasma frequencies missed the measured ones by 13% in the median and were mostly too high, most of all in the magnets Fe and FeSn, at 1.7 and 2.6 times the measured."}, "notes": ["BoltzTraP2 interpolated the bands from 537 irreducible k-points. The sums over the Fermi surface are at 300 K, without spin–orbit coupling. The plasma frequency is Drude's, unscreened. All electrons are taken to have one mean free path λ, which isn't calculated. Correlations that make electrons heavier are left out.", "These are the figures of the magnetic order that is given, and can change much with that order.", "The remaining notes are on the crystal's structure and ground state.", "Without a U, r²SCAN can turn an insulating oxide or halide with moments into a metal.", "r²SCAN can give a metal moments that are too large, or that the real one lacks, and can choose the wrong order."], "caution": "The crystal's structure or ground state is in some doubt; see the notes after the results.", "values": {"plasma_frequency_eV": 1.68, "rms_fermi_velocity_1e5_m_per_s": 1.89, "resistivity_times_mean_free_path_1e-16_ohm_m2": 34.8, "lowest_plasma_frequency_eV": 0.82, "highest_plasma_frequency_eV": 2.66, "resistivity_times_mean_free_path_along_best_axis_1e-16_ohm_m2": 13.9, "resistivity_times_mean_free_path_along_worst_axis_1e-16_ohm_m2": 140, "spin_polarisation_of_current_percent": -98}, "structure": {"cell": {"a": 7.67, "c": 4.811}, "sites": [["Ag", "2a", 0, 0, 0], ["Ag", "8h", 0.2267, 0.3978, 0], ["O", "2b", 0, 0, 0.5], ["F", "8h", 0.0575, 0.6881, 0]], "relaxed_in": "r²SCAN", "starting_structure": "a calculated one from the Alexandria database"}, "ground_state": {"method": "r²SCAN", "program": "dft", "energy_above_hull_meV_per_atom": 41, "magnetic_order": "ferromagnetic", "kind_of_order_is_decided_in_this_method": false}, "notes_on_the_results": {"notes": ["The plasma frequency is 0.82 eV in the ab plane and 2.66 along c, with a root mean square of 1.68.", "The resistivity times λ is 140 × 10⁻¹⁶ Ω m² in the ab plane and 13.9 along c, with a harmonic mean of 34.8.", "The mean plasma frequency is 0.17 eV for the majority spin and 1.67 eV for the minority spin, which add in squares. In these sums the two spins have 0.02 and 0.41 states per eV and atom, with root-mean-square velocities of 1.00 and 1.91 × 10⁵ m/s. With one relaxation time, the current's spin polarisation is 98%, in favour of the minority spin.", "The remaining notes are on the crystal's structure and ground state.", "The magnetic order is undecided, since the lowest states are too close to rank with confidence."]}, "run_times": {"this_property": ["r²SCAN single point with band energies, 6 runs (10 atoms, 640 k-points, spin-polarised): from 12 s (bands at 75 k-points) to 28 s (bands at 320 k-points) on 16 vCPUs (AMD EPYC), summing to 2.1 min.", "BoltzTraP2, band interpolation and Boltzmann transport, 3 runs (10 atoms, 8 bands): from 5 s (75 irreducible k-points) to 6 s (201 irreducible k-points) on 4 vCPUs (Intel Xeon), summing to 16 s.", "Together these used 34 vCPU-minutes."]}}